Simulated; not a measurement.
{"formula": "MgB12C2", "space_group": "C2/c", "property": "orbital make-up of the electronic states", "method": {"name": "r²SCAN, with Löwdin's projections of the states", "program": "our DFT code", "known_error": "In our tests on 61 crystals, our DFT code and VASP agreed within 0.05 eV on a centre and 1 point on a share nine times in ten, but another choice of orbitals often changes a share by 10 to 60% of itself, and typically moves a centre by 0.1 eV, or by 0.3 for an early metal's d and 0.7 for a metal's p."}, "notes": ["Our DFT code projects the states on free atoms' orbitals, made orthogonal by Löwdin's method, and our own script averages over energy, so counts and shares are approximate.", "A shell's centre is the mean energy of the middle 80% of its filled states, over all its element's atoms, and its marks are the means around their 10% and 90% points. Its count includes its share of the bonds, so a formally empty shell has one too.", "Energies are from the valence-band top, and states are counted down to −17 eV. A shell may have gaps between its marks, so its centre is a mean and needn't be a level. Weight in a distant band can pull a mark far out, and the centre too.", "The shares of the highest filled and the lowest empty state are means over any states that are degenerate with them. Those within 0.3 eV can differ, since a flatter band nearby can outweigh that state.", "The rest of the states lies in shells that aren't named, such as most elements' outer s, or in no orbital, as between the atoms. Most metals' empty p shells aren't projected on, so their neighbours' counts and shares take in part of that weight.", "The remaining notes are on the crystal's structure and ground state.", "The gap in r²SCAN is typically 20 to 30% too narrow, by our tests."], "structure": {"cell": {"a": 7.243, "b": 8.759, "c": 7.239, "beta": 105.33}, "sites": [["Mg", "4e", 0, 0.1672, 0.25], ["B", "8f", 0.0752, 0.2529, 0.9786], ["B", "8f", 0.103, 0.083, 0.8523], ["B", "8f", 0.1026, 0.4239, 0.8534], ["B", "8f", 0.1303, 0.3611, 0.6201], ["B", "8f", 0.1312, 0.1442, 0.6184], ["B", "8f", 0.2283, 0.2504, 0.8254], ["C", "8f", 0.2471, 0.0406, 0.4977]], "relaxed_in": "r²SCAN", "starting_structure": "a calculated one from the Open Quantum Materials Database"}, "values": {"filled_shells": {"B 2p": {"electrons_per_atom": 2.4, "centre_eV": null, "lower_mark_eV": null, "upper_mark_eV": -1.0}, "C 2p": {"electrons_per_atom": 3.4, "centre_eV": -3.62, "lower_mark_eV": -7.9, "upper_mark_eV": -1.0}}, "shares_within_0.3_eV_of_the_valence_band_top_percent": {"B 2p": 90, "C 2p": 6, "the rest": 5}, "shares_within_0.3_eV_of_the_conduction_band_bottom_percent": {"B 2p": 76, "C 2p": 2, "the rest": 22}, "shares_of_the_highest_filled_state_percent": {"B 2p": 91, "C 2p": 6, "the rest": 4}, "shares_of_the_lowest_empty_state_percent": {"B 2p": 71, "C 2p": 5, "the rest": 25}}, "ground_state": {"method": "r²SCAN", "program": "our DFT code", "energy_above_hull_meV_per_atom": 0, "magnetic_order": "none"}, "notes_on_the_results": {"notes": ["Part of B 2p lies far down, among the s bands, which pull its lower mark down to −11.9 eV, and can pull its centre too, which comes out at −4.98 eV, so neither is given as a value."]}, "run_times": {"this_property": ["Our DFT code, r²SCAN single point with density of states (30 atoms, 100 k-points, 800-point k-mesh for the density of states): 43 s on 16 vCPUs (AMD EPYC)."]}}